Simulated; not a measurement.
{"material": "amorphous Al₀.₅Mg₀.₅O₀.₉₁N₀.₂₃ on 4H-SiC", "family": "amorphous insulators on GaN and silicon carbide", "design": {"channel": "4H-SiC", "host": "Al", "guest": "Mg", "share": 0.5, "nitrogen": 0.2}, "what": "one cell of amorphous Al₀.₅Mg₀.₅O₀.₉₁N₀.₂₃", "formula": "Al30Mg30N14O54", "method": "Quenched from the melt with the learned potential PET-MAD, which also gave the vibrations, and relaxed with its cell in r²SCAN (our DFT code). The gap with vibrations is from one snapshot, so its difference from the gap at rest is noisy. A gap is at Γ. It passes over one filled level for every 20 anions, and up to as many empty ones that are spread over fewer than ten atoms. The optical permittivity is from r²SCAN in VASP.", "check_against_measurements": {"summary": "Barriers for holes were compared with 18 photoemission values from three groups, mostly of simple oxides on GaN. A change of insulator within one group's values was 0.63 eV off, against 1.03 eV for predicting no change, but among the metal oxides alone it was hardly better than predicting no change. Barriers for electrons failed the same check (1.6 eV off, no better than no change), and oxynitrides, the interface's own dipole and the other properties are unchecked.", "properties": {"barrier for holes": {"bar": "missed, with an error in a change of 0.63 eV, where 0.5 was allowed and predicting no change gives 1.03", "least_change_taken_as_resolved": "0.65 eV"}}, "failed": {"barrier for electrons": "an error in a change of 1.63 eV, against a bar of 0.50 and 1.60 for predicting no change"}}, "known_limit": "Against 12 measured cases on GaN and SiC, ten of this method's conduction edges were within about 0.8 eV, as often high as low. MgO's was about 3 eV too low, and that of an oxide of Al and Ti 1.5 eV too high. So a change in the barrier for electrons between insulators was no better than predicting none.", "caveats": ["By our own rule, a cell is partly crystallised if its cations' strongest Bragg peak is over half a perfect crystal's. Glassy ones have 0.15 to 0.4 of it, and some lie between.", "The hybrid's gaps of these glasses can miss those of real films by about 2 eV either way. Silica's is 9.9 eV against a measured 8.9 (Afanas'ev and Stesmans, 2000), and MgO's barriers on GaN are 2.3 eV for holes and 0.1 for electrons, against a measured 1.2 and 2.8 (Supardan and colleagues, 2019)."], "quench_ps": 14.1, "partly_crystallised": false, "density_g_cm3": 2.925, "optical_permittivity_zz": 3.122, "gap_ev": {"r2scan": 3.026, "hse06": 3.84, "dielectric_dependent_pbe0": 5.154, "dielectric_dependent_pbe0_with_vibrations": 4.953}, "cations": {"Al": {"anions_around": 4.167, "median_bond_angstrom": 1.816}, "Mg": {"anions_around": 4.7, "median_bond_angstrom": 2.071}}, "largest_force_left_ev_angstrom": 0.053, "structure_from_learned_potential": {"lattice_angstrom": [[11.416, 0.0, 0.0], [0.0, 11.416, 0.0], [0.0, 0.0, 11.416]], "sites_fractional": [["O", 0.1216, 0.698, 0.3436], ["O", 0.2624, 0.4878, 0.4737], ["Al", 0.6271, 0.3949, 0.5567], ["O", 0.8252, 0.8067, 0.0488], ["O", 0.0892, 0.082, 0.659], ["Al", 0.1281, 0.8797, 0.9397], ["O", 0.3102, 0.8544, 0.282], ["Mg", 0.1675, 0.863, 0.4028], ["O", 0.8547, 0.4489, 0.4134], ["Al", 0.6173, 0.9495, 0.5025], ["O", 0.4414, 0.5181, 0.3296], ["Al", 0.1428, 0.2836, 0.1602], ["O", 0.5041, 0.5963, 0.0982], ["Al", 0.8074, 0.764, 0.6074], ["O", 0.6048, 0.1685, 0.7492], ["Al", 0.982, 0.5874, 0.9671], ["O", 0.8903, 0.4678, 0.9998], ["Mg", 0.6607, 0.5085, 0.0409], ["Al", 0.926, 0.9388, 0.328], ["O", 0.6137, 0.138, 0.2244], ["Al", 0.3674, 0.6557, 0.0546], ["Al", 0.9076, 0.7447, 0.162], ["Al", 0.1351, 0.072, 0.8084], ["Al", 0.3508, 0.8427, 0.8594], ["O", 0.6746, 0.6584, 0.9424], ["N", 0.5008, 0.9749, 0.3904], ["Al", 0.5635, 0.258, 0.8707], ["O", 0.7469, 0.3156, 0.6119], ["N", 0.9445, 0.0979, 0.3552], ["Mg", 0.9853, 0.5809, 0.7254], ["Al", 0.4857, 0.1759, 0.1362], ["N", 0.5698, 0.7557, 0.2722], ["O", 0.032, 0.2325, 0.0628], ["O", 0.3975, 0.24, 0.3841], ["O", 0.5416, 0.157, 0.9901], ["N", 0.4026, 0.8101, 0.0205], ["Mg", 0.3707, 0.3934, 0.0166], ["O", 0.4768, 0.9411, 0.8432], ["Mg", 0.9523, 0.6136, 0.3912], ["Al", 0.7704, 0.954, 0.0269], ["Mg", 0.8083, 0.1287, 0.2399], ["Mg", 0.4292, 0.5382, 0.5056], ["N", 0.6057, 0.3534, 0.4046], ["Mg", 0.0907, 0.3365, 0.9202], ["Mg", 0.9276, 0.3686, 0.1304], ["Mg", 0.494, 0.9911, 0.9968], ["Al", 0.1889, 0.4847, 0.6125], ["N", 0.6997, 0.8052, 0.497], ["O", 0.9133, 0.6551, 0.5651], ["O", 0.8431, 0.0816, 0.6847], ["O", 0.2896, 0.5206, 0.7253], ["O", 0.7956, 0.3042, 0.217], ["O", 0.2603, 0.6405, 0.1676], ["Mg", 0.044, 0.7817, 0.5877], ["Al", 0.1013, 0.1302, 0.3611], ["Mg", 0.5643, 0.1663, 0.3998], ["O", 0.9929, 0.885, 0.4564], ["O", 0.1844, 0.2182, 0.8314], ["O", 0.1973, 0.1696, 0.2447], ["O", 0.3442, 0.1179, 0.6753], ["Mg", 0.081, 0.2603, 0.6406], ["N", 0.0116, 0.9997, 0.8924], ["Mg", 0.6845, 0.5646, 0.7716], ["O", 0.8367, 0.6945, 0.29], ["Mg", 0.4862, 0.0479, 0.7117], ["Al", 0.1277, 0.7496, 0.1868], ["Mg", 0.1403, 0.5156, 0.1455], ["N", 0.0261, 0.6525, 0.1043], ["Mg", 0.4402, 0.4859, 0.7786], ["Mg", 0.2359, 0.0245, 0.5848], ["N", 0.062, 0.396, 0.2434], ["Al", 0.7183, 0.7804, 0.3412], ["O", 0.3448, 0.5557, 0.9371], ["O", 0.0391, 0.433, 0.6269], ["O", 0.4005, 0.0375, 0.1443], ["O", 0.0921, 0.5209, 0.873], ["N", 0.5565, 0.5133, 0.6391], ["N", 0.6612, 0.3676, 0.9297], ["O", 0.2067, 0.3781, 0.0516], ["Mg", 0.8699, 0.4441, 0.5874], ["O", 0.9443, 0.2503, 0.8565], ["Al", 0.7943, 0.7482, 0.8981], ["Al", 0.9465, 0.1407, 0.9714], ["Al", 0.2246, 0.6003, 0.8412], ["Mg", 0.6204, 0.8717, 0.7862], ["O", 0.7693, 0.9112, 0.8679], ["N", 0.8173, 0.1004, 0.0561], ["O", 0.419, 0.3192, 0.8363], ["Al", 0.7331, 0.4075, 0.3172], ["Mg", 0.6016, 0.963, 0.2379], ["O", 0.1976, 0.7487, 0.882], ["Al", 0.5483, 0.597, 0.2472], ["O", 0.0955, 0.2487, 0.4638], ["O", 0.9291, 0.6884, 0.8619], ["Al", 0.3095, 0.2493, 0.7442], ["O", 0.627, 0.9227, 0.0705], ["O", 0.3834, 0.7497, 0.7354], ["O", 0.9139, 0.8643, 0.673], ["Al", 0.4437, 0.8224, 0.3682], ["Mg", 0.9727, 0.3266, 0.3724], ["O", 0.1763, 0.8723, 0.0882], ["Al", 0.7219, 0.1663, 0.6458], ["O", 0.2382, 0.9627, 0.8586], ["N", 0.3922, 0.7148, 0.4858], ["Mg", 0.2565, 0.3125, 0.4549], ["O", 0.0004, 0.8567, 0.2202], ["Mg", 0.9532, 0.0265, 0.5537], ["Mg", 0.5799, 0.7576, 0.0697], ["Mg", 0.6964, 0.2383, 0.0685], ["Al", 0.3228, 0.897, 0.1326], ["Mg", 0.3405, 0.0759, 0.3219], ["Mg", 0.8283, 0.3759, 0.8625], ["O", 0.834, 0.4971, 0.7435], ["Al", 0.2871, 0.7367, 0.6127], ["O", 0.6682, 0.0965, 0.5187], ["O", 0.2022, 0.8589, 0.5782], ["Al", 0.8912, 0.9707, 0.7823], ["Al", 0.4691, 0.3619, 0.3066], ["O", 0.6766, 0.5143, 0.2207], ["O", 0.205, 0.032, 0.4195], ["O", 0.1487, 0.648, 0.6388], ["Mg", 0.5421, 0.7375, 0.6006], ["O", 0.771, 0.9265, 0.2892], ["N", 0.454, 0.3263, 0.154], ["O", 0.2451, 0.3262, 0.629], ["O", 0.7127, 0.7329, 0.732], ["O", 0.5557, 0.914, 0.6379], ["Mg", 0.2759, 0.6145, 0.3516]]}, "structure_after_r2scan": {"lattice_angstrom": [[11.504, 0.068, 0.024], [0.068, 11.204, 0.035], [0.024, 0.035, 11.445]], "sites_fractional": [["O", 0.1237, 0.6999, 0.3419], ["O", 0.2514, 0.4925, 0.4677], ["Al", 0.6327, 0.3976, 0.5509], ["O", 0.8204, 0.8024, 0.049], ["O", 0.0886, 0.0804, 0.663], ["Al", 0.1251, 0.8856, 0.9504], ["O", 0.3154, 0.8552, 0.2874], ["Mg", 0.1693, 0.8633, 0.4039], ["O", 0.8497, 0.4469, 0.4113], ["Al", 0.6173, 0.9453, 0.506], ["O", 0.4385, 0.5223, 0.3339], ["Al", 0.1391, 0.2794, 0.1611], ["O", 0.4938, 0.6023, 0.101], ["Al", 0.8118, 0.7593, 0.6072], ["O", 0.6052, 0.1692, 0.7487], ["Al", 0.0034, 0.5893, 0.9606], ["O", 0.9335, 0.451, 0.9849], ["Mg", 0.6301, 0.5041, 0.0422], ["Al", 0.9255, 0.941, 0.3287], ["O", 0.6125, 0.1404, 0.2248], ["Al", 0.3587, 0.6588, 0.0467], ["Al", 0.906, 0.7422, 0.1602], ["Al", 0.1271, 0.0776, 0.8134], ["Al", 0.3438, 0.8531, 0.8685], ["O", 0.6674, 0.6585, 0.9415], ["N", 0.5021, 0.9785, 0.3951], ["Al", 0.5641, 0.26, 0.8684], ["O", 0.7506, 0.3153, 0.6069], ["N", 0.9441, 0.1036, 0.3501], ["Mg", 0.9895, 0.5777, 0.7283], ["Al", 0.4866, 0.1807, 0.137], ["N", 0.5712, 0.7599, 0.2743], ["O", 0.0326, 0.2236, 0.0652], ["O", 0.396, 0.2455, 0.3807], ["O", 0.5416, 0.1611, 0.9905], ["N", 0.3992, 0.8171, 0.0236], ["Mg", 0.3633, 0.3934, 0.0122], ["O", 0.4745, 0.9406, 0.8423], ["Mg", 0.9556, 0.6059, 0.3864], ["Al", 0.7653, 0.9524, 0.0243], ["Mg", 0.8046, 0.1255, 0.2358], ["Mg", 0.4162, 0.5337, 0.5209], ["N", 0.6061, 0.3529, 0.4017], ["Mg", 0.0841, 0.3434, 0.9229], ["Mg", 0.9293, 0.3669, 0.1303], ["Mg", 0.4911, 0.9934, 0.9961], ["Al", 0.1896, 0.4853, 0.6114], ["N", 0.7057, 0.8013, 0.4951], ["O", 0.9183, 0.6499, 0.5616], ["O", 0.8428, 0.0801, 0.6862], ["O", 0.3129, 0.5339, 0.6943], ["O", 0.7935, 0.3065, 0.2118], ["O", 0.2574, 0.6414, 0.164], ["Mg", 0.0457, 0.7799, 0.5884], ["Al", 0.1017, 0.129, 0.3627], ["Mg", 0.5642, 0.1652, 0.4017], ["O", 0.995, 0.8876, 0.4563], ["O", 0.1831, 0.2243, 0.8286], ["O", 0.1996, 0.169, 0.2488], ["O", 0.3466, 0.1154, 0.6747], ["Mg", 0.0834, 0.2615, 0.6429], ["N", 0.0077, 0.9953, 0.8954], ["Mg", 0.688, 0.5523, 0.7768], ["O", 0.8376, 0.6895, 0.2883], ["Mg", 0.4903, 0.0449, 0.7073], ["Al", 0.1245, 0.7518, 0.1866], ["Mg", 0.1379, 0.5138, 0.1525], ["N", 0.0269, 0.6522, 0.104], ["Mg", 0.4452, 0.489, 0.7796], ["Mg", 0.2346, 0.0233, 0.5893], ["N", 0.0575, 0.3918, 0.2478], ["Al", 0.7212, 0.7791, 0.3392], ["O", 0.3496, 0.5588, 0.9243], ["O", 0.0419, 0.4345, 0.6255], ["O", 0.4011, 0.0427, 0.1479], ["O", 0.1112, 0.5273, 0.86], ["N", 0.5637, 0.5163, 0.6363], ["N", 0.6633, 0.3737, 0.9222], ["O", 0.2039, 0.377, 0.055], ["Mg", 0.8732, 0.4485, 0.5852], ["O", 0.948, 0.2404, 0.8542], ["Al", 0.7934, 0.7414, 0.9002], ["Al", 0.9452, 0.1362, 0.9739], ["Al", 0.2357, 0.6218, 0.8167], ["Mg", 0.6151, 0.8572, 0.789], ["O", 0.7655, 0.9066, 0.8665], ["N", 0.8132, 0.1003, 0.0537], ["O", 0.4184, 0.3193, 0.8338], ["Al", 0.7305, 0.4093, 0.3134], ["Mg", 0.5994, 0.9625, 0.2391], ["O", 0.1908, 0.7516, 0.9012], ["Al", 0.5424, 0.6011, 0.2486], ["O", 0.0915, 0.2463, 0.4674], ["O", 0.9289, 0.6847, 0.8632], ["Al", 0.3096, 0.2486, 0.7431], ["O", 0.6238, 0.9245, 0.071], ["O", 0.3548, 0.7465, 0.7549], ["O", 0.915, 0.8611, 0.6732], ["Al", 0.4463, 0.8247, 0.3742], ["Mg", 0.9624, 0.3134, 0.371], ["O", 0.1755, 0.882, 0.099], ["Al", 0.7226, 0.1664, 0.6473], ["O", 0.234, 0.9726, 0.8693], ["N", 0.3993, 0.716, 0.4926], ["Mg", 0.248, 0.3161, 0.4468], ["O", 0.9945, 0.8566, 0.2191], ["Mg", 0.9535, 0.0261, 0.5582], ["Mg", 0.5743, 0.7592, 0.07], ["Mg", 0.6946, 0.2401, 0.0665], ["Al", 0.3222, 0.9012, 0.1386], ["Mg", 0.3425, 0.0769, 0.3268], ["Mg", 0.8364, 0.3719, 0.8625], ["O", 0.8396, 0.4932, 0.7434], ["Al", 0.2924, 0.7356, 0.6148], ["O", 0.666, 0.0941, 0.5243], ["O", 0.2024, 0.8552, 0.5759], ["Al", 0.8892, 0.9667, 0.7847], ["Al", 0.4707, 0.3661, 0.3046], ["O", 0.669, 0.5161, 0.2173], ["O", 0.2068, 0.0326, 0.4238], ["O", 0.1481, 0.6506, 0.6577], ["Mg", 0.5641, 0.7189, 0.5883], ["O", 0.7712, 0.9292, 0.2897], ["N", 0.4623, 0.3373, 0.1484], ["O", 0.2471, 0.3275, 0.6263], ["O", 0.7167, 0.7242, 0.7295], ["O", 0.555, 0.9007, 0.6387], ["Mg", 0.2802, 0.6182, 0.3476]]}, "run_times": ["r²SCAN and HSE06 on the channel's crystal in our DFT code (8 atoms): 8 s on 16 vCPUs (Intel Xeon).", "melt, quench and vibrations of the glass with PET-MAD, 6 runs (128 atoms): 2,380 to 2,779 s each on 4 vCPUs (AMD EPYC).", "r²SCAN relaxation of the glass in our DFT code, 6 runs (128 atoms): 133 to 356 s each on 16 vCPUs (AMD EPYC).", "levels of the glass in our DFT code, once with HSE06 and twice with dielectric-dependent PBE0, 6 runs (128 atoms): 205 to 365 s each on 16 vCPUs (AMD EPYC, Intel Xeon).", "melt and quench of the insulator on the channel with PET-MAD, 10 runs (303 atoms): 618 to 1,662 s each on 16 vCPUs (AMD EPYC, Intel Xeon).", "r²SCAN relaxation of the stack in our DFT code, 10 runs (399 atoms): 177 to 611 s each on 16 vCPUs (Intel Xeon)."]}